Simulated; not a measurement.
{"material": "amorphous Si₈₄C₉O₇ at 2.411 g/cm³", "family": "covalent amorphous films", "design": {"base": "Si", "second": "O", "second_percent": 7, "third": "C", "third_percent": 9, "fourth": null, "fourth_percent": 0, "packing": 101}, "nominal_atomic_percent": {"C": 9.0, "O": 7.0, "Si": 84.0}, "method": "One cell of this glass, which learned potentials quenched from the melt and DFT then relaxed. One cell's values scatter about the glass's. Springs hindered gas molecules from forming while it was hot, and O from bonding to C or H. The density is an input. So fast a quench leaves far more dangling bonds than a real film has, and the composition may really crystallise or unmix. VASP then calculated the cells in r²SCAN+rVV10 at one k-point, without spin. A cell counts as relaxed if no force is over 0.15 eV/Å. A learned potential proposes how the ions follow a strain or a field, and directions in which it slides are pinned. That can leave one cell's modulus a fifth too high. The moduli are Voigt's averages, an upper bound. Neighbours are counted within 0.4 Å of the sum of their covalent radii but not across four-membered rings, and their means are over the atoms other than hydrogen. The mean bond length averages each kind of bond's median, and leaves out bonds to hydrogen. The formation energy is from the elements' crystals and molecules, whose runs had their own cutoff and k-meshes, with no correction. The electrons' responses are plain r²SCAN's. The spectrum is of independent electrons on a finer mesh, with the empty bands raised by HSE06's shift. The index is at 633 nm, from ε∞ in a finite field, with that spectrum's dispersion. A defect's absorption can pull a cell's index below √ε∞.", "check_against_measurements": {"summary": "Against measurements on deposited films, at their measured densities, this method's mean error, and its root-mean-square error in a change, were: Young's modulus 15% high and 31% (9 cases, and 4 with no value); index 31% high and 76% (10 cases, and 7 with no value); dielectric constant κ 4% low and 23% (13 cases, and 1 with no value). Over amorphous materials of all sorts, they were 1% high and 2% for 50 bond lengths, and 1% high and 13% for 53 coordination numbers. The index did no better than predicting no change. No formation energy or thermal conductivity was compared.", "properties": {"Young's modulus": {"bar": "missed, with an error in a change of 31%, against a bar of 22% and 143% for predicting no change", "least_change_taken_as_resolved": "37%"}, "dielectric constant κ": {"bar": "missed, with an error in a change of 23%, against a bar of 15% and 40% for predicting no change", "least_change_taken_as_resolved": "27%"}, "mean bond length": {"bar": "missed, with an error in a change of 2.7% among films, against a bar of 2% and 22% for predicting no change", "least_change_taken_as_resolved": "4%"}, "mean coordination number": {"bar": "missed, with an error in a change of 13% (15% among films), against a bar of 10% and 69% for predicting no change", "least_change_taken_as_resolved": "17%"}}, "failed": {"refractive index": "an error in a change of 76%, against a bar of 3.5% and 18% for predicting no change"}}, "atoms_in_the_cell": {"C": 9, "O": 7, "Si": 84}, "density_g_per_cm3": 2.411, "youngs_modulus_gpa": 139.071, "mean_coordination": 3.84, "mean_bond_length_angstrom": 2.238, "formation_energy_ev_per_atom": -0.05, "pressure_gpa": -1.817, "bulk_modulus_gpa": 82.061, "shear_modulus_gpa": 57.111, "failures": [], "structure_from_the_learned_potential": {"cubic_cell_side_angstrom": 12.111, "positions_angstrom": {"C": [[10.121, 8.406, 2.955], [10.552, 1.289, 3.385], [3.242, 10.748, 1.269], [0.976, 8.773, 3.919], [10.894, 8.997, 6.011], [0.296, 11.535, 5.124], [8.703, 11.407, 1.931], [3.922, 1.096, 2.376], [9.204, 10.652, 4.758]], "O": [[7.726, 0.965, 4.175], [1.161, 0.376, 2.599], [2.177, 9.663, 6.333], [11.285, 10.831, 2.683], [2.816, 11.006, 4.079], [11.493, 6.581, 4.713], [8.125, 2.091, 1.858]], "Si": [[6.767, 3.565, 9.092], [11.433, 8.21, 4.344], [3.075, 6.05, 3.699], [2.844, 7.753, 9.281], [6.055, 10.556, 6.189], [8.611, 5.632, 6.353], [11.455, 3.78, 8.29], [5.437, 4.196, 1.094], [0.118, 1.936, 11.583], [4.888, 11.862, 1.317], [11.791, 8.078, 7.354], [11.867, 0.062, 3.42], [1.584, 10.169, 4.848], [4.84, 4.948, 6.5], [8.058, 7.14, 10.62], [5.57, 8.415, 5.287], [11.51, 8.845, 9.576], [10.266, 0.181, 7.686], [4.921, 8.75, 9.774], [2.772, 5.434, 9.914], [10.551, 5.883, 7.714], [5.52, 3.767, 4.526], [6.056, 5.908, 11.604], [5.13, 8.07, 12.058], [10.848, 2.751, 4.403], [8.309, 2.898, 10.868], [10.712, 7.715, 1.3], [7.687, 3.48, 1.043], [10.789, 10.899, 5.859], [2.112, 8.108, 6.961], [3.66, 8.923, 1.641], [3.84, 2.204, 3.936], [8.938, 0.983, 2.735], [1.381, 8.7, 10.882], [8.959, 8.749, 12.084], [3.289, 1.341, 6.064], [2.19, 3.998, 4.364], [11.664, 11.767, 11.78], [1.906, 7.832, 2.71], [2.93, 3.572, 6.647], [1.669, 3.868, 8.572], [0.874, 7.405, 0.666], [0.332, 5.983, 5.951], [7.353, 2.405, 5.18], [6.763, 1.68, 7.467], [7.033, 8.662, 1.428], [9.787, 10.256, 3.02], [9.316, 11.207, 0.145], [10.258, 6.796, 9.928], [1.784, 1.893, 9.891], [5.236, 5.581, 2.958], [8.473, 7.418, 2.989], [1.216, 12.017, 8.531], [10.612, 3.228, 10.432], [8.121, 0.016, 8.507], [11.198, 5.217, 11.434], [6.9, 10.833, 2.296], [4.884, 11.133, 9.451], [8.94, 4.034, 4.652], [9.017, 9.173, 5.953], [2.788, 11.693, 10.082], [1.067, 0.661, 6.33], [1.39, 5.279, 11.875], [11.383, 11.236, 9.491], [1.317, 3.268, 1.068], [6.827, 7.825, 8.774], [7.672, 9.86, 7.749], [7.993, 0.545, 10.819], [2.666, 11.844, 2.669], [5.39, 8.0, 3.016], [4.01, 2.11, 10.996], [10.82, 5.371, 1.662], [8.672, 5.088, 2.514], [3.556, 2.513, 1.139], [1.867, 10.764, 11.966], [4.932, 0.168, 7.306], [11.357, 2.107, 6.666], [0.228, 3.993, 3.03], [5.649, 0.369, 11.227], [7.725, 7.453, 5.185], [6.772, 5.528, 7.793], [3.798, 6.926, 5.755], [7.488, 11.348, 4.535], [4.844, 4.287, 10.314]]}}, "structure_relaxed_by_dft": {"cubic_cell_side_angstrom": 12.111, "positions_angstrom": {"C": [[10.11, 8.399, 2.952], [10.552, 1.303, 3.344], [3.27, 10.761, 1.234], [1.009, 8.761, 3.987], [10.952, 8.998, 6.02], [0.319, 11.558, 5.088], [8.7, 11.381, 1.932], [3.948, 1.152, 2.336], [9.208, 10.629, 4.782]], "O": [[7.699, 0.942, 4.213], [1.155, 0.415, 2.543], [2.464, 9.911, 6.254], [11.29, 10.832, 2.669], [2.838, 11.062, 3.989], [11.366, 6.549, 4.705], [8.062, 2.048, 1.869]], "Si": [[6.769, 3.57, 9.073], [11.444, 8.175, 4.362], [3.103, 6.061, 3.745], [2.902, 7.83, 9.274], [6.088, 10.538, 6.237], [8.493, 5.553, 6.34], [11.306, 3.676, 8.326], [5.431, 4.26, 1.213], [0.157, 1.909, 11.605], [4.917, 11.889, 1.29], [12.062, 8.095, 7.261], [11.872, 0.081, 3.384], [1.651, 10.228, 4.814], [4.699, 4.985, 6.594], [8.029, 7.052, 10.658], [5.589, 8.391, 5.39], [11.559, 8.769, 9.482], [10.264, 0.143, 7.652], [4.979, 8.736, 9.843], [2.73, 5.463, 9.819], [10.382, 5.703, 7.702], [5.515, 3.822, 4.659], [5.962, 5.84, 11.599], [5.159, 8.04, 0.0], [10.848, 2.779, 4.365], [8.289, 2.895, 10.894], [10.738, 7.732, 1.286], [7.64, 3.447, 1.072], [10.834, 10.876, 5.832], [2.232, 8.423, 6.99], [3.704, 8.938, 1.689], [3.869, 2.25, 3.929], [8.946, 0.97, 2.714], [1.392, 8.686, 10.87], [8.976, 8.721, 12.073], [3.295, 1.353, 6.062], [2.191, 4.01, 4.36], [11.662, 11.748, 11.751], [1.937, 7.841, 2.735], [2.821, 3.573, 6.664], [1.537, 3.872, 8.572], [0.899, 7.418, 0.679], [0.022, 5.932, 6.105], [7.348, 2.386, 5.214], [6.785, 1.661, 7.488], [7.064, 8.64, 1.388], [9.796, 10.246, 3.036], [9.333, 11.194, 0.149], [10.217, 6.742, 9.85], [1.811, 1.868, 9.894], [5.299, 5.614, 3.081], [8.46, 7.399, 3.011], [1.202, 12.029, 8.492], [10.603, 3.155, 10.495], [8.137, 12.107, 8.528], [11.21, 5.198, 11.372], [6.892, 10.816, 2.293], [4.904, 11.113, 9.467], [8.905, 4.004, 4.619], [9.079, 9.139, 5.986], [2.739, 11.497, 9.99], [1.061, 0.692, 6.297], [1.388, 5.297, 11.826], [11.382, 11.19, 9.453], [1.329, 3.293, 1.052], [6.859, 7.805, 8.801], [7.738, 9.831, 7.776], [7.997, 0.54, 10.834], [2.671, 11.909, 2.6], [5.437, 8.049, 3.101], [4.032, 2.174, 10.97], [10.816, 5.395, 1.617], [8.675, 5.067, 2.487], [3.583, 2.597, 1.114], [1.861, 10.754, 11.957], [4.943, 0.168, 7.317], [11.311, 2.09, 6.642], [0.236, 4.035, 3.019], [5.641, 0.397, 11.201], [7.739, 7.442, 5.22], [6.686, 5.536, 7.783], [3.719, 6.985, 5.819], [7.496, 11.327, 4.558], [4.796, 4.297, 10.17]]}}, "run_times": ["melt and quenches on learned NEPs in LAMMPS, and an anneal on PET-MAD-S 1.6, 6 runs (100 atoms): 2,726 to 3,216 s each on 4 vCPUs (AMD EPYC, Intel Xeon).", "r²SCAN+rVV10 relaxation in VASP, 6 runs (100 atoms): 353 to 1,513 s each on 16 vCPUs (AMD EPYC, Intel Xeon).", "r²SCAN response to a field in VASP, 4 runs (100 atoms): 1,757 to 3,389 s each on 16 vCPUs (AMD EPYC).", "r²SCAN+rVV10 force constants in VASP, 4 runs (100 atoms): 1,008 to 1,444 s each on 16 vCPUs (AMD EPYC, Intel Xeon).", "r²SCAN+rVV10 elastic constants in VASP, 6 runs (100 atoms): 714 to 1,817 s each on 16 vCPUs (AMD EPYC, Intel Xeon).", "HSE06 levels in VASP, 4 runs (100 atoms): 86 to 192 s each on 16 vCPUs (AMD EPYC, Intel Xeon).", "r²SCAN optical spectrum in VASP, 4 runs (100 atoms): 463 to 818 s each on 16 vCPUs (AMD EPYC, Intel Xeon)."]}